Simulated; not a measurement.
{"formula": "VAu3", "space_group": "P4/mmm", "property": "Bader charges", "method": {"name": "r²SCAN, with Bader's analysis of the density", "program": "our DFT code", "known_error": "In our tests on over 100 crystals, our DFT code's and VASP's mean charges of an element differed by 0.01 e in the median, and by about 0.3 e at most, in perchlorates, where our DFT code's match a calculation with all the electrons."}, "notes": ["Sites are numbered by element in the order of the structure's list, and are given only where an element's atoms differ by 0.05 e or more.", "A Bader charge is not an oxidation state: in a salt it's usually smaller, and in an alloy it also counts how the atoms share the space.", "Our own script averages the atoms' charges, and gives any maximum of the density on a bond between two like atoms of a non-metal or metalloid to those atoms.", "Electrons between the atoms, as in an electride, count as an atom's unless the density has a maximum there.", "The values leave out spin–orbit coupling.", "The remaining notes are on the crystal's structure and ground state.", "r²SCAN can give a metal moments that are too large, or that the real one lacks, and can choose the wrong order."], "structure": {"cell": {"a": 2.905, "c": 7.985}, "sites": [["V", "1a", 0, 0, 0], ["Au", "1b", 0, 0, 0.5], ["Au", "2h", 0.5, 0.5, 0.2337]], "relaxed_in": "r²SCAN", "starting_structure": "a calculated one from the Alexandria database"}, "values": {"mean_charges_e": {"V": 1.17, "Au": -0.39}, "charges_of_unlike_sites_e": {"Au1": -0.1, "Au2": -0.53}, "mean_basin_volumes_Å3": {"V": 10.7, "Au": 18.9}}, "ground_state": {"method": "r²SCAN", "program": "our DFT code", "energy_above_hull_meV_per_atom": 0, "magnetic_order": "antiferromagnetic"}, "run_times": {"this_property": ["Our DFT code, r²SCAN single point with Bader charges (8 atoms, 648 k-points, spin-polarised): 33 s on 4 vCPUs (AMD EPYC)."]}}